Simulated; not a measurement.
{"series": "Guests put into the same voids of amorphous NbN, in which only the guest changes", "guest": "Ga", "host": "amorphous NbN", "what": "One extra Ga atom, put in turn into each cell's roomiest void and the roomiest that lies 4.5 Å or more from that, and the lowest way that was found out of the place in which it comes to rest. That can be the site of a host atom, which it has pushed away. These are single hops, often uphill or with neighbours moving too, and not a path across the film.", "method": "Plane-wave PAW DFT in our DFT code, in neutral cells at the host's own lattice, with a Gaussian smearing of 0.1 eV and no vibrational terms. r²SCAN relaxed the atoms to about 0.025 eV/Å, and ran climbing-image elastic bands to 0.06, at the one k-point (¼, ¼, ¼) and without the program's default test that a top has only one unstable direction. Its energies are single points with a search for lower electronic states, on a shifted 2×2×2 mesh, with a smooth cutoff centred on 510 eV, and are extrapolated to no smearing. PBEsol and RPBE have the same structures, scaled to the host's volume in that functional, with no relaxation or search of their own, so a very low barrier can come out negative. They start from r²SCAN's state, or for a foreign guest from V to Ni afresh, with a moment on it.", "search": "The learned potential PET-MAD-S 1.6 let the guest fall, up to six times, to any lower state that it found within 2 Å or behind a barrier under 0.3 eV. It then pulled it in up to 16 directions until it rested in a well 2 Å or more away, and relaxed up to six of those paths. r²SCAN ran up to four of the lowest. From r²SCAN's start, another learned potential then made bands to up to 32 points around the guest, and r²SCAN ran up to three of the lowest. Where r²SCAN met a lower start, both searches proposed again from there, for up to six rounds in all. r²SCAN's lowest band from the last start that moves the guest 1.8 Å or more is given, with any that ends in a well preferred.", "definitions": "The solution energy is the cell's with the guest, less the host's and that of an atom of the guest's element. Where the host relaxed to a lower state once the guest was taken out, that state is the reference (host_settled_by_eV). The barrier is the path's top over its start, and the top over the element is the sum of those two. Any settling of the glass along the path counts in its top and end. Where the guest's resting place includes the chief moves of a still lower state, which the same cell reached once a guest was taken out in another run, that one is the reference (host_settled_in_another_run_by_eV). An element's reference is its crystal, relaxed in each functional: orthorhombic (α) Ga. A rate is (kT/h) exp(−barrier/kT), with that prefactor assumed, for a guest that is already at the start. It ignores the hop back, and so is no rate of diffusion. Neighbours lie within 0.45 Å of the sum of the two covalent radii. Charges and volumes are Bader's, and are null where the program warned of unstable basins at or beside the guest, and for Be, whose charges proved erratic. Moments are Hirshfeld's, and in a host that is otherwise no magnet a small one on the cell alone may be an artefact. atoms_near lists those within 3.6 Å of the guest, by their x, y and z from it in Å. band is at the one k-point, and gives each image's distance of the guest from its start in Å, and its energy in eV. Of the other bands, an unfinished one was usually stopped as too high, so its top is no saddle, and one to no well ends under 0.05 eV below its top. band's_warnings are the program's own codes. estimated_change_at_a_relaxed_volume_eV comes from the pressures and the bulk modulus, and isn't included in any value.", "lab_check": "This missed its check. It rests on three loose measurements of Cu's activation energy, with a mark of 25% on average. The last probably includes the energy of solution, and our mean top over the element is 58% under it. We found no value that we could use for amorphous Ta–N, Ta–Si–N, Ti–Si–N, W–N or a carbide. In 32 scored cases in metallic glasses the same barrier was on average 53% off, and too low in all. So these single hops' barriers and rates shouldn't be taken for those of long-range diffusion. No solution energy was checked.", "known_errors": "Sites differ, so in nitrides and carbides a case's mean solution energy has a standard error of about 0.24 eV (34% of its typical size), and its mean barrier one of 0.23 eV (18%). In other hosts those are 0.16 eV (26%) and 0.18 eV (16%). A missed path leaves a barrier too high, and a missed site leaves a solution energy too high and usually its barrier too low. A settling of the glass that no run exposed counts as binding, and leaves a solution energy too low. The later rounds of the search lowered the first round's top by over 0.1 eV in 161 of 791 voids. In 5% of hops the motion across the top is chiefly the host's, so the barrier of the guest's own step may differ. In 15 cases, a search twice as hard from another seed moved 90 solution energies by a mean of 0.24 eV (31% of their mean size): 22 down and 14 up by over 0.1 eV, and at worst by 2.0. It moved 88 barriers by a mean of 0.29 eV (22% of their mean size): 22 down and 24 up by over 0.1 eV, and at worst by 2.5. It moved those 15 cases' mean barriers by a mean of 0.16 eV (12% of their mean size). Going from the one k-point to the mesh moved 1309 barriers of voids and vacancies by a mean of 0.05 eV (5% of their mean size), and a 3×3×3 mesh then moved 16 voids' barriers by a mean of 0.02 eV (1% of their mean size). VASP's r²SCAN, on the same structures, differed from 23 barriers by a mean of 0.005 eV (0.5% of their mean size). The test of a top's order left 13 voids' barriers unchanged, 12 of them in metallic glasses. Three more, in trial cells of nitrides, gave no comparison, as the repeat found a lower start. No larger cell was tried.", "the_host": {"cells": "3 periodic cells with no surface, chosen from four or five for a low energy and no strong Bragg peak, though so small a cell can be partly ordered or demixed. Learned potentials quenched them from the melt (NEP89, under 1 GPa, at about 100 K/ps; PET-MAD-S 1.6 at about 200 K/ps), with springs to keep hot anions from pairing. The learned PET-MAD-S 1.6 annealed each briefly and kept whichever of 500 or more local disturbances, swaps of unlike atoms among them, lowered it, and r²SCAN relaxed it to about zero stress. Such a glass can still settle further, and a deposited film can be more porous, less pure or crystalline.", "atoms_in_a_cell": {"N": 56, "Nb": 56}, "in_r²SCAN_without_spin": {"density_g_cm3": 7.47, "one_cell's_rough_bulk_modulus_GPa": 240, "states_at_the_Fermi_level_per_eV_and_atom": 0.36, "mean_Bader_charges_e": {"N": -1.64, "Nb": 1.64}}}, "over_the_voids": {"barrier_eV": {"count": 5, "mean": {"r²SCAN": 2.09, "PBEsol": 2.08, "RPBE": 1.9}, "r²SCAN's_range": [2.91], "r²SCAN's_standard_error": 0.23, "methods'_agreement_beyond_0.05_eV": {"on_each_member's_sign": {"agree": 5, "disagree": 0}, "on_each_pair's_order": {"agree": 8, "disagree": 0, "too_close_to_tell": 2}}}}, "voids": [{"cell": 1, "doubts": ["Some of these results are doubtful; see the notes after them."], "solution_energy_eV": {"PBEsol": 1.42, "RPBE": 1.79}, "barrier_eV": {"PBEsol": 1.21, "RPBE": 1.32}, "top_over_the_element_eV": {"PBEsol": 2.62}, "end_over_start_eV": {"PBEsol": 0.12, "RPBE": 0.5}, "log10_of_the_hop's_rate_per_s": {"100 °C": {"r²SCAN": -7.5, "PBEsol": -3.4, "RPBE": -5.0, "spread": 4.1}, "400 °C": {"r²SCAN": 1.8, "PBEsol": 4.1, "RPBE": 3.2, "spread": 2.3}}, "in_r²SCAN": {"start's_distance_from_the_void_Å": 0.4, "at_the_start": {"neighbours": {"N": {"count": 2, "shortest_Å": 1.96, "mean_Å": 1.97}, "Nb": {"count": 9, "shortest_Å": 2.71, "mean_Å": 2.85}}, "charge_e": 0.38, "volume_Å³": 12.3, "moment_μB": 0.0, "atoms_near": "N -0.37 1.80 -0.70; N 1.27 0.51 1.44; N -2.40 -0.29 -0.35; N 0.03 -2.61 -0.36; Nb -2.04 1.63 0.74; Nb 2.72 -0.05 -0.03; Nb 0.97 -1.62 -1.98; Nb -1.64 0.66 -2.18; Nb 1.20 -2.21 1.26; Nb -0.29 0.36 2.81; Nb 1.19 1.37 -2.23; Nb -1.75 -2.22 -1.15; N -0.43 -1.78 2.45; Nb 1.24 2.68 0.99; N 2.52 1.94 -0.59; N -0.54 2.42 2.10; N -0.97 -1.37 -2.91; N 2.56 -0.16 -2.24; N -2.40 0.40 2.56"}, "host_atoms_displaced_over_1_Å_at_the_start": {}, "rise_in_the_cell's_pressure_on_insertion_GPa": 1.59, "estimated_change_at_a_relaxed_volume_eV": {"solution_energy": -0.05, "barrier": 0.0}, "at_the_top": {"neighbours": {"N": {"count": 2, "shortest_Å": 1.98, "mean_Å": 2.04}, "Nb": {"count": 9, "shortest_Å": 2.74, "mean_Å": 2.91}}, "charge_e": 0.33, "volume_Å³": 13.6, "moment_μB": 0.0, "atoms_near": "N 1.28 0.71 1.34; N -0.37 1.89 -0.81; N -2.46 -0.14 -0.50; N 0.09 -2.48 -0.47; Nb 2.73 0.12 -0.13; Nb -2.03 1.76 0.60; Nb 1.01 -1.49 -2.10; Nb -0.26 0.57 2.75; Nb -1.65 0.77 -2.30; Nb -1.70 -2.06 -1.23; Nb 1.13 1.48 -2.36; Nb 1.72 -2.44 0.72; Nb 1.23 2.79 0.78; N -0.55 2.56 1.95; N 0.34 -2.41 2.25; N 2.51 2.07 -0.78; N -0.97 -1.24 -3.02; N 2.54 -0.03 -2.34; N -2.41 0.59 2.43; Nb -3.16 -1.00 1.24; N 3.05 -1.11 1.55"}, "moving_most_across_the_top": "N, 3.3 Å from the guest", "at_the_end": {"neighbours": {"N": {"count": 2, "shortest_Å": 2.03, "mean_Å": 2.04}, "Nb": {"count": 6, "shortest_Å": 2.68, "mean_Å": 2.93}}, "charge_e": 0.33, "volume_Å³": 15.7, "moment_μB": 0.0}, "jump_Å": 2.33, "neighbours_left_behind": 7, "other_atoms_that_moved_over_1_Å": ["N 4.2", "Nb 1.7", "N 1.3"], "band": [[0.0, 0.0], [0.1, 0.54], [0.2, 1.55], [0.2, 0.55], [0.4, 0.56], [1.5, 0.98], [1.9, 0.89], [1.9, 1.15], [2.2, 1.16], [2.4, 1.28], [2.3, 0.63]], "band's_warnings": ["neb_end_point"], "other_bands'_tops_eV": ["1.59", "3.00 (unfinished)", "3.21 (unfinished)"], "moved_with_spin": false, "rise_in_the_cell's_pressure_from_start_to_top_GPa": -0.01}, "notes_on_the_results": {"doubts": ["The motion across the top is chiefly that of other atoms, so the barrier of the hopping atom's own step may differ."]}}, {"cell": 1, "solution_energy_eV": {"r²SCAN": 0.89, "PBEsol": 0.58, "RPBE": 1.08}, "barrier_eV": {"r²SCAN": 2.13, "PBEsol": 2.26, "RPBE": 1.93}, "top_over_the_element_eV": {"r²SCAN": 3.02, "PBEsol": 2.84, "RPBE": 3.01}, "end_over_start_eV": {"r²SCAN": 1.92, "PBEsol": 2.18, "RPBE": 1.63}, "log10_of_the_hop's_rate_per_s": {"100 °C": {"r²SCAN": -15.9, "PBEsol": -17.7, "RPBE": -13.2, "spread": 4.5}, "400 °C": {"r²SCAN": -2.8, "PBEsol": -3.8, "RPBE": -1.3, "spread": 2.5}}, "in_r²SCAN": {"start's_distance_from_the_void_Å": 0.5, "at_the_start": {"neighbours": {"N": {"count": 2, "shortest_Å": 2.07, "mean_Å": 2.09}, "Nb": {"count": 8, "shortest_Å": 2.63, "mean_Å": 2.84}}, "charge_e": 0.01, "volume_Å³": 14.7, "moment_μB": 0.0}, "host_atoms_displaced_over_1_Å_at_the_start": {"N": 1, "Nb": 1}, "rise_in_the_cell's_pressure_on_insertion_GPa": 1.36, "estimated_change_at_a_relaxed_volume_eV": {"solution_energy": -0.04, "barrier": -0.12}, "at_the_top": {"neighbours": {"N": {"count": 1, "shortest_Å": 2.1, "mean_Å": 2.1}, "Nb": {"count": 5, "shortest_Å": 2.47, "mean_Å": 2.55}}, "charge_e": -0.34, "volume_Å³": 16.2, "moment_μB": 0.0, "atoms_near": "N 0.75 1.23 1.53; Nb 1.46 1.50 -1.32; Nb -1.70 -1.69 0.74; Nb 1.35 -1.98 0.74; Nb -1.72 0.63 -1.83; Nb -1.39 1.73 1.50; N -0.04 -1.53 2.36; N 3.00 0.09 -0.39; N -0.23 1.80 -2.50; N -2.48 -0.12 1.84; N -2.59 2.00 -0.38; Nb 2.89 1.09 1.50; N 1.31 -2.97 -1.17; N -1.25 -0.94 -3.13"}, "moving_most_across_the_top": "the guest", "at_the_end": {"neighbours": {"Nb": {"count": 7, "shortest_Å": 2.46, "mean_Å": 2.68}}, "charge_e": -0.7, "volume_Å³": 17.3, "moment_μB": 0.0}, "jump_Å": 2.42, "neighbours_left_behind": 6, "other_atoms_that_moved_over_1_Å": ["N 1.5"], "band": [[0.0, 0.0], [0.1, 0.12], [0.5, 0.71], [1.0, 1.49], [1.5, 1.98], [1.9, 2.11], [2.2, 1.95], [2.5, 1.86], [2.4, 1.87], [2.4, 1.84]], "other_bands'_tops_eV": ["2.11", "4.83 (unfinished)", "4.95 (unfinished)", "5.18 (unfinished)"], "moved_with_spin": false, "rise_in_the_cell's_pressure_from_start_to_top_GPa": 1.54}}, {"cell": 2, "took_the_site_of_a_host_atom": "Nb", "no_barrier": "Its band didn't settle on a saddle.", "solution_energy_eV": {"r²SCAN": 0.25, "PBEsol": -0.08, "RPBE": 0.69}, "host_settled_in_another_run_by_eV": {"r²SCAN": 0.34}, "in_r²SCAN": {"start's_distance_from_the_void_Å": 2.5, "at_the_start": {"neighbours": {"N": {"count": 2, "shortest_Å": 2.12, "mean_Å": 2.15}, "Nb": {"count": 7, "shortest_Å": 2.6, "mean_Å": 2.82}}, "charge_e": 0.08, "volume_Å³": 15.0, "moment_μB": 0.0, "atoms_near": "N -1.73 0.08 1.21; N 1.53 1.39 -0.71; Nb 0.28 -1.89 -1.75; Nb 2.30 0.95 1.16; Nb 0.11 1.68 -2.18; Nb 1.79 -1.76 1.15; Nb -0.51 1.36 2.37; N -1.57 2.10 -1.15; Nb -2.85 -0.10 -0.62; N -1.80 -2.00 -1.25; N 1.32 -0.17 2.79; N -0.36 -2.41 2.05; Nb 2.66 0.00 -1.79; N 1.21 2.49 2.03; N 0.96 -3.31 -0.15; Nb -1.16 -3.25 0.33"}, "host_atoms_displaced_over_1_Å_at_the_start": {"N": 1, "Nb": 1}, "rise_in_the_cell's_pressure_on_insertion_GPa": -0.7, "estimated_change_at_a_relaxed_volume_eV": {"solution_energy": 0.0}}}, {"cell": 2, "took_the_site_of_a_host_atom": "Nb", "solution_energy_eV": {"PBEsol": 0.12, "RPBE": 0.67}, "barrier_eV": {"r²SCAN": 1.93, "PBEsol": 2.23, "RPBE": 1.81}, "top_over_the_element_eV": {"r²SCAN": 2.25, "PBEsol": 2.35, "RPBE": 2.48}, "end_over_start_eV": {"r²SCAN": 1.79, "PBEsol": 2.02}, "log10_of_the_hop's_rate_per_s": {"100 °C": {"r²SCAN": -13.2, "PBEsol": -17.2, "RPBE": -11.5, "spread": 5.7}, "400 °C": {"r²SCAN": -1.3, "PBEsol": -3.6, "RPBE": -0.4, "spread": 3.2}}, "host_settled_in_another_run_by_eV": {"r²SCAN": 0.9}, "in_r²SCAN": {"start's_distance_from_the_void_Å": 1.8, "at_the_start": {"neighbours": {"N": {"count": 1, "shortest_Å": 2.0, "mean_Å": 2.0}, "Nb": {"count": 6, "shortest_Å": 2.77, "mean_Å": 2.9}}, "charge_e": 0.11, "volume_Å³": 17.1, "moment_μB": 0.0, "atoms_near": "N -1.65 -1.07 -0.35; N 1.42 2.33 0.34; Nb 2.52 0.87 -0.76; Nb -0.94 -2.42 1.09; Nb 0.18 2.52 -1.31; N 1.87 -0.76 -2.02; Nb 1.81 -1.12 2.02; N -1.79 0.92 2.17; Nb -2.82 0.83 0.35; Nb -2.17 0.12 -2.19; N 1.16 -2.83 0.99; N -1.56 2.84 -0.16; Nb 2.54 -2.09 -0.62; N -0.61 -1.33 -3.02; N -0.48 -1.56 2.97; Nb 2.34 1.66 2.08; Nb 0.73 0.34 -3.48; N -1.01 1.71 -2.97"}, "host_atoms_displaced_over_1_Å_at_the_start": {"N": 1, "Nb": 1}, "rise_in_the_cell's_pressure_on_insertion_GPa": -0.25, "estimated_change_at_a_relaxed_volume_eV": {"solution_energy": -0.01, "barrier": 0.02}, "at_the_top": {"neighbours": {"N": {"count": 3, "shortest_Å": 1.88, "mean_Å": 2.04}, "Nb": {"count": 4, "shortest_Å": 2.43, "mean_Å": 2.8}}, "charge_e": 0.91, "volume_Å³": 14.0, "moment_μB": 0.0}, "moving_most_across_the_top": "the guest", "at_the_end": {"neighbours": {"N": {"count": 3, "shortest_Å": 1.92, "mean_Å": 2.04}, "Nb": {"count": 4, "shortest_Å": 2.47, "mean_Å": 2.61}}, "charge_e": 0.86, "volume_Å³": 11.5, "moment_μB": 0.0}, "jump_Å": 2.58, "neighbours_left_behind": 4, "other_atoms_that_moved_over_1_Å": [], "band": [[0.0, 0.0], [0.2, 0.06], [0.6, 0.29], [0.8, 0.83], [0.9, 1.1], [1.1, 1.49], [1.5, 1.93], [1.9, 2.03], [2.3, 1.98], [2.6, 1.95]], "other_bands'_tops_eV": ["2.03", "2.43", "2.43 (unfinished)", "2.44 (unfinished)", "4.33 (unfinished)", "2.40 (unfinished)"], "moved_with_spin": false, "rise_in_the_cell's_pressure_from_start_to_top_GPa": 2.22}}, {"cell": 3, "barrier_eV": {"r²SCAN": 2.91, "PBEsol": 2.82, "RPBE": 2.66}, "end_over_start_eV": {"r²SCAN": 2.79, "PBEsol": 3.0, "RPBE": 2.49}, "log10_of_the_hop's_rate_per_s": {"100 °C": {"r²SCAN": -26.4, "PBEsol": -25.2, "RPBE": -23.1, "spread": 3.3}, "400 °C": {"r²SCAN": -8.6, "PBEsol": -8.0, "RPBE": -6.8, "spread": 1.8}}, "in_r²SCAN": {"start's_distance_from_the_void_Å": 2.2, "at_the_start": {"neighbours": {"N": {"count": 1, "shortest_Å": 1.98, "mean_Å": 1.98}, "Nb": {"count": 6, "shortest_Å": 2.65, "mean_Å": 2.87}}, "charge_e": 0.0, "volume_Å³": 17.6, "moment_μB": 0.0}, "host_atoms_displaced_over_1_Å_at_the_start": {"N": 3, "Nb": 3}, "estimated_change_at_a_relaxed_volume_eV": {"barrier": -0.03}, "at_the_top": {"neighbours": {"N": {"count": 2, "shortest_Å": 1.94, "mean_Å": 1.94}, "Nb": {"count": 6, "shortest_Å": 2.57, "mean_Å": 2.74}}, "charge_e": 0.59, "volume_Å³": 12.3, "moment_μB": 0.0, "atoms_near": "N 1.71 -0.36 0.83; N 0.60 0.45 -1.79; N -2.25 0.41 -0.89; Nb -2.31 -0.39 1.06; Nb -0.40 -2.57 -0.35; Nb 2.29 1.20 -0.68; N -0.88 -1.89 1.72; Nb -0.90 2.14 -1.44; Nb 0.09 -0.26 2.84; Nb -1.00 -0.69 -2.72; N 0.79 2.87 -0.38; N -1.61 1.11 2.34; N 1.34 1.40 2.73; N 0.23 -2.48 -2.44; Nb 2.83 -2.06 0.10"}, "moving_most_across_the_top": "the guest", "at_the_end": {"neighbours": {"N": {"count": 2, "shortest_Å": 1.9, "mean_Å": 1.91}, "Nb": {"count": 7, "shortest_Å": 2.48, "mean_Å": 2.85}}, "charge_e": 0.68, "volume_Å³": 12.3, "moment_μB": 0.0}, "jump_Å": 3.27, "neighbours_left_behind": 4, "other_atoms_that_moved_over_1_Å": ["Nb 1.5", "N 1.1"], "band": [[0.0, 0.0], [0.6, 0.86], [0.6, 1.24], [0.4, 0.65], [0.7, 0.97], [1.8, 2.53], [2.3, 2.7], [2.8, 2.81], [3.2, 2.71], [3.3, 2.68]], "other_bands'_tops_eV": ["4.87 (unfinished)"], "proposed_paths_that_gave_no_band": 1, "moved_with_spin": false, "rise_in_the_cell's_pressure_from_start_to_top_GPa": 1.2}}, {"cell": 3, "solution_energy_eV": {"r²SCAN": 1.2, "PBEsol": 0.69, "RPBE": 1.29}, "barrier_eV": {"r²SCAN": 1.97, "PBEsol": 1.87, "RPBE": 1.78}, "top_over_the_element_eV": {"r²SCAN": 3.17, "PBEsol": 2.56, "RPBE": 3.07}, "end_over_start_eV": {"r²SCAN": 1.92, "PBEsol": 1.79, "RPBE": 1.67}, "log10_of_the_hop's_rate_per_s": {"100 °C": {"r²SCAN": -13.7, "PBEsol": -12.4, "RPBE": -11.1, "spread": 2.6}, "400 °C": {"r²SCAN": -1.6, "PBEsol": -0.9, "RPBE": -0.1, "spread": 1.5}}, "in_r²SCAN": {"start's_distance_from_the_void_Å": 1.7, "at_the_start": {"neighbours": {"Nb": {"count": 7, "shortest_Å": 2.56, "mean_Å": 2.92}}, "charge_e": -0.36, "volume_Å³": 19.4, "moment_μB": 0.0, "atoms_near": "Nb 0.19 -1.15 2.28; Nb -0.26 2.47 -0.98; N 2.73 0.88 0.15; Nb -2.39 0.13 -1.60; Nb 1.62 1.75 1.62; N 1.11 1.54 -2.28; N -0.28 2.87 1.04; Nb -0.99 -2.75 -0.92; N -0.95 -1.43 -2.56; N -0.64 -2.80 1.30; Nb -2.47 -1.62 1.13; N -3.18 0.07 0.32; Nb 2.92 -1.01 1.00; N 1.70 -1.15 -2.53; N -2.26 2.22 -0.80; Nb 2.85 0.39 -1.81; Nb 0.22 0.10 -3.43; N -1.70 -0.68 2.91; N 0.41 1.40 3.23"}, "host_atoms_displaced_over_1_Å_at_the_start": {"N": 3, "Nb": 2}, "rise_in_the_cell's_pressure_on_insertion_GPa": 1.06, "estimated_change_at_a_relaxed_volume_eV": {"solution_energy": -0.02, "barrier": -0.05}, "at_the_top": {"neighbours": {"N": {"count": 2, "shortest_Å": 2.1, "mean_Å": 2.21}, "Nb": {"count": 7, "shortest_Å": 2.86, "mean_Å": 3.03}}, "charge_e": 0.4, "volume_Å³": 16.2, "moment_μB": 0.0, "atoms_near": "N -0.93 -1.34 -1.32; N 0.13 -1.59 1.69; N -0.54 1.41 -1.97; N 1.53 2.06 -0.31; N -1.10 2.50 0.76; Nb 2.06 -1.74 0.94; Nb -0.70 -2.79 0.03; N 2.19 0.49 1.85; Nb -1.65 1.14 2.16; Nb -2.38 1.54 -0.87; Nb 1.00 2.33 1.74; Nb -0.71 -0.53 -3.08; Nb 1.48 1.77 -2.32; Nb 0.88 -0.31 3.30; Nb -0.26 3.34 -0.82; Nb -1.78 -1.57 2.55; Nb -3.09 -1.36 -1.14"}, "moving_most_across_the_top": "N, 2.1 Å from the guest", "at_the_end": {"neighbours": {"N": {"count": 2, "shortest_Å": 2.11, "mean_Å": 2.19}, "Nb": {"count": 7, "shortest_Å": 2.86, "mean_Å": 3.05}}, "charge_e": 0.37, "volume_Å³": 16.9, "moment_μB": 0.0}, "jump_Å": 2.17, "neighbours_left_behind": 3, "other_atoms_that_moved_over_1_Å": ["N 1.2"], "band": [[0.0, 0.0], [0.2, 0.02], [0.6, 0.19], [1.1, 0.46], [1.6, 0.96], [2.0, 1.27], [2.3, 1.51], [2.4, 1.89], [2.4, 2.11], [2.3, 2.07], [2.2, 2.02]], "other_bands'_tops_eV": ["2.60 (unfinished)", "3.42 (unfinished)", "3.43 (unfinished)", "4.51 (unfinished)"], "moved_with_spin": false, "rise_in_the_cell's_pressure_from_start_to_top_GPa": 0.92}}], "run_times": ["a search for paths on the learned potential PET-MAD-S 1.6 (113 atoms): 7,885 s on 16 vCPUs (AMD EPYC).", "r²SCAN relaxations and elastic bands in our DFT code, for a guest in a void, 18 runs (113 atoms): 14 to 74 s each on one H100.", "searches for saddles and their ends with a learned potential, and not DFT, 9 runs (113 atoms): 20 to 90 s each on one shared H100.", "searches for lower electronic states, and single points in r²SCAN, PBEsol and RPBE, in our DFT code, 8 runs (112 to 113 atoms): 28 to 113 s each on one H100.", "a search for paths on the learned potential PET-MAD-S 1.6, 3 runs (113 atoms): 826 to 1,569 s each on 4 vCPUs (Intel Xeon).", "r²SCAN relaxation of an element's crystal in our DFT code (4 atoms): 23 s on 8 vCPUs (AMD EPYC).", "PBEsol relaxation of an element's crystal in our DFT code (4 atoms): 18 s on 8 vCPUs (AMD EPYC).", "RPBE relaxation of an element's crystal in our DFT code (4 atoms): 18 s on 8 vCPUs (AMD EPYC).", "searches for lower electronic states, and single points in r²SCAN, PBEsol and RPBE, in our DFT code, 3 runs (112 atoms): 28 to 33 s each on one H200."]}